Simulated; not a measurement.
{"formula": "Hf2Te", "space_group": "C2/m", "property": "surface energy and work function", "of": {"face": "(2 0 -1)", "termination": "Te, with Hf at 0.76 Å and Hf at 1.76 Å beneath it as cut"}, "method": {"name": "r²SCAN on a slab", "program": "dft", "known_error": "In our r²SCAN tests, work functions were 0.2 eV too low on average and up to 0.7 (37 faces of 16 crystals), and five elements' mean surface energies within 21% of measurement; compounds' are untested."}, "notes": ["The surface stress is rough: in our test on one face of a metal, it went from 0.8 to 1.9 N/m with the mesh and the thickness.", "The cut isn't flat, but goes round some atoms.", "The cut breaks 14.8 Hf–Hf (3.11 to 3.39 Å) and 8.5 Hf–Te (2.90 to 3.01 Å) bonds per nm², for the two new faces together.", "The slab is bare and stoichiometric. A learned potential (PET-OMat) chose its cut and starting positions, from which r²SCAN relaxed it. A reconstruction may have been missed, and no other thickness was tried.", "The values leave out spin–orbit coupling."], "caution": "The crystal's structure or ground state is in some doubt; see the notes after the results.", "values": {"surface_energy_J_per_m2": 1.07, "work_function_eV": 3.96, "tensile_surface_stress_averaged_over_directions_N_per_m": -0.1, "outer_atoms_move_out_from_slab_middle_A": {"Te": 0.3}}, "structure": {"cell": {"a": 15.245, "b": 3.751, "c": 10.094, "beta": 90.5}, "sites": [["Hf", "4i", 0.0882, 0, 0.4239], ["Hf", "4i", 0.2209, 0, 0.1267], ["Hf", "4i", 0.2502, 0, 0.6164], ["Hf", "4i", 0.4106, 0, 0.3425], ["Te", "4i", 0.1339, 0, 0.8699], ["Te", "4i", 0.4169, 0, 0.8007]], "relaxed_in": "r²SCAN", "starting_structure": "a calculated one from the Materials Project", "slab": {"atoms": 24, "thickness_A": 12.2, "surface_cell": {"a": 3.75, "b": 12.73, "gamma": 81.5}}}, "ground_state": {"method": "r²SCAN", "program": "dft", "energy_above_hull_meV_per_atom": 18, "magnetic_order": "none"}, "notes_on_the_results": {"notes": ["The remaining notes are on the crystal's structure and ground state.", "Learned potentials relaxed some other structures of this formula and put them higher, and DFT didn't calculate them, so one may still be lower."]}, "run_times": {"this_property": ["The learned potential PET-OMat, first guess at the structure, which DFT may not use (12 atoms): 8 s on 4 vCPUs (AMD EPYC).", "The learned potential PET-OMat, screening and relaxations of candidate slabs, 3 runs (at most 112 atoms): from 36 s (1 face) to 3.9 min (15 faces) on 16 vCPUs, summing to 5.2 min.", "r²SCAN relaxation in a fixed cell, 3 runs (24 atoms, cell with vacuum): from 64 s (40 k-points, 6 steps) to 95 s (50 k-points, 7 steps) on 16 vCPUs (AMD EPYC), summing to 3.8 min.", "r²SCAN single point, 6 runs: from 55 s (24 atoms, 90 k-points, cell with vacuum) to 2.5 min (12 atoms, 735 k-points) on 16 vCPUs, summing to 8.6 min.", "Together these used 4.7 vCPU-hours.", "These runs were for 3 cuts of its faces together."]}}